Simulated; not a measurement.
{"formula": "Zr8ZnSn2", "space_group": "C2/m", "property": "Bader charges", "method": {"name": "r²SCAN, with Bader's analysis of the density", "program": "our DFT code", "known_error": "In our tests on over 100 crystals, our DFT code's and VASP's mean charges of an element differed by 0.01 e in the median, and by about 0.3 e at most, in perchlorates, where our DFT code's match a calculation with all the electrons."}, "notes": ["Sites are numbered by element in the order of the structure's list, and are given only where an element's atoms differ by 0.05 e or more.", "A Bader charge is not an oxidation state: in a salt it's usually smaller, and in an alloy it also counts how the atoms share the space.", "Our own script averages the atoms' charges, and gives any maximum of the density on a bond between two like atoms of a non-metal or metalloid to those atoms.", "Electrons between the atoms, as in an electride, count as an atom's unless the density has a maximum there.", "The values leave out spin–orbit coupling."], "caution": "The crystal's structure or ground state is in some doubt; see the notes after the results.", "structure": {"cell": {"a": 15.699, "b": 4.421, "c": 7.425, "beta": 109.97}, "sites": [["Zr", "4i", 0.0899, 0, 0.4454], ["Zr", "4i", 0.1793, 0, 0.9177], ["Zr", "4i", 0.3596, 0, 0.8055], ["Zr", "4i", 0.4555, 0, 0.2439], ["Zn", "2a", 0, 0, 0], ["Sn", "4i", 0.282, 0, 0.3468]], "relaxed_in": "r²SCAN", "starting_structure": "a calculated one from the Alexandria database"}, "values": {"mean_charges_e": {"Zr": 0.52, "Zn": -1.23, "Sn": -1.47}, "charges_of_unlike_sites_e": {"Zr1": 0.51, "Zr2": 0.58, "Zr3": 0.57, "Zr4": 0.43}, "mean_basin_volumes_Å3": {"Zr": 20.1, "Zn": 22.5, "Sn": 29.5}}, "ground_state": {"method": "r²SCAN", "program": "our DFT code", "energy_above_hull_meV_per_atom": 108, "magnetic_order": "ferromagnetic", "kind_of_order_is_decided_in_this_method": false}, "notes_on_the_results": {"notes": ["The remaining notes are on the crystal's structure and ground state.", "The magnetic order is undecided, since the lowest states are too close to rank with confidence. DFT often gives a metal weak moments that the real one lacks, so this one's may not be real."]}, "run_times": {"this_property": ["Our DFT code, r²SCAN single point with Bader charges (11 atoms, 432 k-points, spin-polarised): 53 s on 16 vCPUs (AMD EPYC)."]}}